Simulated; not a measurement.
{"fragment": "IrCl(CO)2", "formula": "IrC2O2Cl", "face": "IrAl(110)", "about": "Part of a network of reactions for the thermal atomic layer deposition of IrAl on itself. The slab was cut from the crystal at rev-vdW-DF2's lattice (a = 3.006 Å), and is 6.5 Å thick, with its lowest 50% of atoms held and Al and Ir outermost. In rev-vdW-DF2 it had the lowest surface energy, by only 1 to 3%, of 8 endings of 5 low-index faces that aren't polar, each in its smallest cell, at chemical potentials midway between those of the film's equilibria with its two neighbouring solids. In rev-vdW-DF2's tests of this slab with Cl, CO and an adatom, a finer k-mesh than the energies' moved an energy of adsorption by up to 0.04 eV (2.2%), a wider cell (where the site was the same) by 0.02 eV (1.0%), and more held layers by 0.08 eV (4.1%), where the percentages are of those energies' mean size.", "method": "Plane-wave PAW DFT. rev-vdW-DF2 made the structures and vibrations, from starts that learned potentials proposed, and r²SCAN+rVV10, optB88-vdW and RPBE are single points on those structures. optB88-vdW is close kin to rev-vdW-DF2, so their agreement shows little, and RPBE has no dispersion, so it binds large fragments too weakly. A star marks what is adsorbed. Each fragment is alone in its cell on a clean face, where a film that grows is crowded and rough. Energies are electronic, with no zero-point energy unless they say so. The slab is Al32Ir32, with its lowest 32 atoms held, in a cell of 1.02 nm² by 25 Å, with a dipole correction. Its k-mesh is 2×2 shifted for structures and 3×3 for energies, which are extrapolated from a Gaussian smearing of 0.2 eV. Each energy had a search for lower electronic states. rev-vdW-DF2's also tested for a magnet, and the other methods have spin only where it found one. Free molecules and solids were relaxed in rev-vdW-DF2 too, in cells and meshes of their own, and each method has one cutoff for them and the slab. Atoms count as bonded within 1.22 times the sum of their covalent radii plus 0.1 Å, and hollows of different stacking aren't told apart. Wavenumbers are with the slab held still, so by the reduced mass the stretch of a bond to one of its atoms is too low, by up to about half where that atom is much the lighter.", "search": "The learned potential PET-MAD relaxed 112 starts, which were made by docking it at random sites. It then tried 96 changes to the lowest. Another learned potential relaxed 144 more starts. DFT relaxed 5 of the proposed structures.", "known_errors": ["Against 9 binding energies of H, O and small molecules on Ru, Rh and Ir, derived from measurements, the mean absolute error was 0.33 eV (29% of the mean size) in rev-vdW-DF2, 0.49 (43%) in r²SCAN+rVV10, 0.33 (29%) in optB88-vdW and 0.29 (25%) in RPBE. In rev-vdW-DF2, all of them were too strong. RPBE's error is mostly that of NH₃ and two alkanes, which it binds too weakly or not at all. In rev-vdW-DF2, 7 differences between them of over 0.2 eV (0.61 on average) were 25% off, and 100% had the right sign. So rev-vdW-DF2 missed our pass mark (0.2 eV and 25%, with differences under 50% off and 85% right in sign). Trends between faces are barely tested. No measured case had a halogen, a precursor or a large ligand, or was on Mo or a compound.", "In all 26 whole reactions that were checked against tabulated enthalpies (of metal halides, carbonyls and RuO₄), all four methods put the way from the gaseous precursor to the film too far uphill, by a mean 1.6 to 1.9 eV a molecule (47% to 57% of the mean size). Their spread doesn't show this error, and how it's shared among the steps is unknown.", "A random 75 early fragments were searched again, about three times as hard and from another seed. In rev-vdW-DF2 that found a state over 0.1 eV lower (3% of a mean formation energy) in 6 of them, by at most 0.8 eV. The larger ones among them had had about 50 to 65 starts on PET-MAD, where later ones have 112."], "first_starts_that_became_something_else_on_PET-MAD": {"Ir(CO)2* + Cl*": 48}, "formation_energy_eV": {"reaction": "Ir(solid) + 2 CH4(g) + 2 H2O(g) + HCl(g) → IrCl(CO)2* + 6.5 H2(g)", "rev-vdW-DF2": 1.95, "r²SCAN+rVV10": 2.18, "optB88-vdW": 1.74, "RPBE": 2.87, "range": "1.13 eV, 52% of their mean size (0.44 eV without RPBE)", "signs": "agree"}, "in_rev-vdW-DF2": {"bonded": "Ir to 2 Al and 2 Ir; C to 1 Ir; Cl to 1 Ir", "bonds_to_the_slab_Å": {"Ir1–Al(s)": [2.42, 2.69], "Ir1–Ir(s)": [2.79, 2.87], "C4–Ir(s)": [1.99], "Cl6–Ir(s)": [2.48]}, "own_bonds_Å": {"Ir1–C2": 1.88, "C2–O3": 1.15, "Ir1–C4": 2.08, "C4–O5": 1.18, "Ir1–Cl6": 2.38}, "bader_charge_e": -1.02, "bader_charges_e": {"Ir1": -0.24, "C2": 0.99, "O3": -1.08, "C4": 0.8, "O5": -1.1, "Cl6": -0.38}, "work_function_eV": {"clean": 5.22, "with_it": 5.46}, "d_band_centre_of_the_bonded_atoms_when_clean_eV": -1.69, "largest_move_of_a_slab_atom_Å": 0.24, "wavenumbers_cm-1": "46 52 66 81 92 104 131 178 226 280 382 413 436 441 483 539 1795 2020", "poses_and_their_eV_above_it_on_the_structures_mesh": [["Ir to 1 Al and 2 Ir; C to 1 Ir; Cl to 1 Al", -0.04], ["Ir to 2 Al and 2 Ir; C to 1 Ir; Cl to 1 Ir", 0.0], ["Ir to 2 Al and 2 Ir; C to 1 Ir (×2)", 0.09]], "structure_Å": "Ir1 0.00 0.00 1.80; C2 -0.28 -1.20 3.21; O3 -0.50 -1.98 4.04; C4 1.97 -0.67 1.88; O5 2.72 -0.71 2.80; Cl6 -1.77 1.50 2.34; Al(s) 1.04 1.60 -0.10; Al(s) -0.92 -1.21 -0.09; Ir(s) 1.82 -0.99 -0.08; Ir(s) -1.59 1.41 -0.13"}, "run_times": ["a search for a fragment's poses with the learned potential PET-MAD (70 atoms): 417 s on 16 vCPUs (AMD EPYC).", "relaxations with a learned potential, and not DFT (70 atoms): 25 s on one shared H100.", "rev-vdW-DF2 relaxation of a slab, 6 runs (64 to 70 atoms): 18 to 307 s each on 16 vCPUs (AMD EPYC, Intel Xeon).", "rev-vdW-DF2 single point on a slab, with a search for lower electronic states, 4 runs (64 to 70 atoms): 13 to 1,073 s each on 16 vCPUs (AMD EPYC, Intel Xeon).", "r²SCAN+rVV10 single point on a slab, with a search for lower electronic states, 2 runs (64 to 70 atoms): 79 to 333 s each on 16 vCPUs (AMD EPYC, Intel Xeon).", "optB88-vdW single point on a slab, with a search for lower electronic states, 2 runs (64 to 70 atoms): 30 to 33 s each on 16 vCPUs (AMD EPYC).", "RPBE single point on a slab, with a search for lower electronic states, 2 runs (64 to 70 atoms): 19 to 138 s each on 16 vCPUs (AMD EPYC, Intel Xeon).", "rev-vdW-DF2 force constants of an adsorbate by finite differences in the DFT code (70 atoms): 856 s on 16 vCPUs (Intel Xeon)."]}